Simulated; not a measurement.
{"formula": "CsPbI2Br", "space_group": "I4/mcm", "property": "refractive index and optical absorption", "method": {"name": "r²SCAN with spin–orbit coupling, by independent particles, with the shift that would give HSE06's gap without the coupling, and without excitons, local fields or phonons", "program": "dft", "known_error": "In our tests it missed 15 measured gaps of compounds of Tl, Pb or Bi by 0.4 eV on average, mostly too low, and eight refractive indices were 4% too high."}, "notes": ["Each transition is smeared by 0.1 eV, which limits how well an onset is placed.", "If this is a halide perovskite, its gap with the coupling is far too narrow: in our tests by 0.5 eV with germanium, and in static cubic cells by 1.1 to 2.1 with tin and 1.5 with lead.", "The remaining notes are on the crystal's structure and ground state.", "Without spin–orbit coupling, the gap in r²SCAN+rVV10 of a compound of Pb, Bi or Po can be far wider than the real one, as it is in PbTe and Bi₂Te₃.", "With spin–orbit coupling a gap in r²SCAN+rVV10 is usually too narrow, so it needn't be nearer the real one than the gap without."], "structure": {"cell": {"a": 8.786, "c": 11.901}, "sites": [["Cs", "4b", 0, 0.5, 0.25], ["Pb", "4c", 0, 0, 0], ["I", "8h", 0.2022, 0.7022, 0], ["Br", "4a", 0, 0, 0.25]], "relaxed_in": "r²SCAN+rVV10", "starting_structure": "a calculated one from the Alexandria database"}, "values": {"refractive_index_at_long_wavelengths": 2.35, "electronic_permittivity": 5.51, "refractive_index_at_589_nm": 2.68, "refractive_index_at_589_nm_by_polarisation": {"across c": 2.78, "along c": 2.48}, "birefringence_at_long_wavelengths": 0.187, "birefringence_at_589_nm": 0.303, "abbe_number": null, "onset_of_direct_absorption_at_1_per_μm_eV": 1.09, "onset_above_band_gap_eV": 0.17, "onset_of_direct_absorption_at_10_per_μm_eV": 2.19, "direct_absorption_at_589_nm_per_μm": 8.8, "efficiency_of_an_ideal_solar_cell_0.5_μm_thick_by_direct_absorption_percent": 25.2}, "ground_state": {"method": "r²SCAN+rVV10", "program": "dft", "energy_above_hull_meV_per_atom": 48, "magnetic_order": "none"}, "notes_on_the_results": {"notes": ["Every transition is moved up by 0.20 eV, which without the coupling would make the least direct gap 2.15 eV, as in HSE06. The coupling narrows r²SCAN's least direct gap by 1.23 eV, to 0.72 eV, which the shift makes 0.92 eV. It narrows r²SCAN's band gap by 1.23 eV, and the same change turns the 2.15 eV in HSE06 into 0.92 eV.", "The polarisations' onsets lie close together: their spread, from where one reaches 1 per μm to where all do, is 0.02 eV.", "Up to 8 eV, the mean ε₂, smoothed by 0.1 eV, has peaks of 5.3 at 3.6 eV and 4.2 at 7.4 eV.", "Light of 589 nm lies above the direct gap, so the index there is the real part of a complex one, which we haven't tested and which can change fast with the wavelength. The mean index doesn't rise from 656 nm to 486, where it is 2.65 and 2.54, so it has no Abbe number.", "Sunlight (AM1.5G) offers 52.0 mA/cm² above the band gap of 0.92 eV, of which a film 500 nm thick on a mirror, with no reflection at its front, absorbs 43.5. With only the radiative loss of a perfect absorber with that gap, a film's efficiency would be 25.2%.", "Without the coupling, by the same functional and shift, absorption would reach 1 per μm at 2.20 eV, which is 0.05 eV above its band gap of 2.15 eV; the index at 589 nm would be 2.51; a film's efficiency would be 18.2%."]}, "run_times": {"this_property": ["r²SCAN single point, 2 runs (10 atoms): 12 s (3×3×3 k-mesh) and 19 s (5×5×5 k-mesh) on 4 vCPUs (Intel Xeon).", "r²SCAN single point with band energies, 2 runs (10 atoms, 3×3×3 k-mesh): 15 s (bands at 3 k-points) and 29 s (bands at 37 k-points) on 4 vCPUs (Intel Xeon).", "HSE06 single point with band energies (10 atoms, 3×3×3 k-mesh, bands at 2 k-points): 34 s on 16 vCPUs (Intel Xeon).", "r²SCAN+SOC single point with band energies (10 atoms, 3×3×3 k-mesh, with a search for the band edges over many further k-points): 17 s on 16 vCPUs (Intel Xeon).", "r²SCAN+SOC single point with independent-particle optics (10 atoms, 75 k-points, 2,025-point k-mesh for the optics, 280 bands): 11 min on 16 vCPUs (Intel Xeon).", "r²SCAN single point with independent-particle optics (10 atoms, 75 k-points, 2,025-point k-mesh for the optics, 140 bands): 1.8 min on 16 vCPUs (Intel Xeon).", "r²SCAN single point with independent-particle optics (10 atoms, 75 k-points, 140 bands, k·p interpolation between the k-points): 2.2 min on 4 vCPUs (Intel Xeon).", "Together these used 3.9 vCPU-hours."]}}